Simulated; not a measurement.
{"formula": "Y2Co2Ag", "space_group": "Cmmm", "property": "magnetic moments under pressure", "method": {"name": "r²SCAN, from cells of slightly less and more volume with the shape and atoms relaxed, at 0 K", "program": "dft", "known_error": "In our tests of r²SCAN on three strongly magnetic metals, the net moment's fall with pressure was within 12% of the measured one in two of them, but three times too small in YFe₂, and in 29 crystals whose d ln m/d ln V was 1 or more, another meta-GGA found no magnetic order in half, and typically differed by a factor of two in the rest."}, "notes": ["The remaining notes are on the crystal's structure and ground state.", "r²SCAN puts the magnetic metals Cr, Fe and Co too low in energy beside many of their compounds, so one that has been made can seem unstable, most of all where that element is among its competing phases.", "r²SCAN can give a metal moments that are too large, or that the real one lacks, and can choose the wrong order."], "values": {"log_moment_slope_with_log_volume": 1.09, "hydrostatic_bulk_modulus_GPa": 74.6}, "structure": {"cell": {"a": 3.809, "b": 13.494, "c": 3.908}, "sites": [["Y", "4i", 0, 0.1325, 0], ["Co", "4j", 0, 0.2908, 0.5], ["Ag", "2c", 0.5, 0, 0.5]], "relaxed_in": "r²SCAN", "starting_structure": "a calculated one from the Alexandria database"}, "ground_state": {"method": "r²SCAN", "program": "dft", "energy_above_hull_meV_per_atom": 46, "magnetic_order": "antiferromagnetic"}, "notes_on_the_results": {"notes": ["With 2% less and more volume (steps of 0.02 in ln V), and the shape and atoms relaxed, in the same magnetic order, the pressure changes by +1.56 and −1.42 GPa, which is a bulk modulus of 74.6 GPa. Each 1% of volume changes a by 0.30%, b by 0.34% and c by 0.36%.", "The integral of the spin density's size, which is 0.78 μB per atom, changes by −2.20% when squeezed and by +2.15% when stretched, so d ln m/d ln V is 1.09."]}, "run_times": {"this_property": ["r²SCAN relaxation in a fixed cell, 8 runs (10 atoms, 540 k-points, spin-polarised): from 25 s (2 steps) to 47 s (4 steps) on 16 vCPUs (AMD EPYC), summing to 4.6 min."]}}